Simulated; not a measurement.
{"formula": "Y3RuO6", "space_group": "R-3", "property": "band gap", "method": {"name": "HSE06, without phonons or spin–orbit coupling", "program": "dft", "known_error": "In our one test on a magnet of a 4d or 5d metal HSE06's gap was about 2 eV wider than the measured one, and in 44 magnetic insulators of 3d metals it missed by 0.7 eV on average."}, "notes": ["The least direct gap is taken within one spin.", "Coordinates of k are in the reciprocal axes of the conventional cell.", "The remaining notes are on the crystal's structure and ground state.", "r²SCAN can choose the wrong magnetic order, or give one to a crystal that really has none."], "caution": "The crystal's structure or ground state is in some doubt; see the notes after the results.", "values": {"band_gap_eV": 2.17, "gap_type": "indirect", "valence_top_at": "Γ", "conduction_bottom_at": "zone-boundary point k = (0.5, 0, 0.5)", "least_direct_gap_eV": 2.2, "least_direct_gap_at": "zone-boundary point k = (0.5, 0, 0.5)"}, "structure": {"cell": {"a": 9.752, "c": 9.482}, "sites": [["Y", "18f", 0.0478, 0.2676, 0.1671], ["Ru", "3a", 0, 0, 0], ["Ru", "3b", 0, 0, 0.5], ["O", "18f", 0.032, 0.209, 0.9034], ["O", "18f", 0.0433, 0.2003, 0.3961]], "relaxed_in": "r²SCAN", "starting_structure": "a calculated one from the Alexandria database"}, "ground_state": {"method": "r²SCAN", "program": "dft", "energy_above_hull_meV_per_atom": 61, "band_gap_eV": 0.7, "magnetic_order": "ferromagnetic", "kind_of_order_is_decided_in_this_method": false}, "notes_on_the_results": {"notes": ["Both edges belong to the minority spin.", "The remaining notes are on the crystal's structure and ground state.", "The magnetic order is undecided, since the lowest states are too close to rank with confidence.", "The gap depends on the order: in r²SCAN and on the same k-points, another state, with opposed spins and no net moment, has a gap that is 0.08 eV wider.", "The ground state leaves out spin–orbit coupling, which is strong on Ru, and can change or remove the moments, and with them the order and any gap."]}, "run_times": {"this_property": ["HSE06 single point with band energies (20 atoms, 54 k-points, bands at 2 k-points, spin-polarised): 73 s on 16 vCPUs (AMD EPYC)."]}}